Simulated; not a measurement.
{"formula": "Rb2TlBi", "space_group": "P2_1/m", "property": "electric field gradients and quadrupole couplings", "method": {"name": "r²SCAN+rVV10", "program": "dft", "known_error": "In our tests on 74 crystals, 83 quadrupole couplings of various elements lay typically 10% from the measured ones, and within 25% four times in five, though small ones can be far off."}, "notes": ["The gradients are for atoms at rest. Vzz is the tensor's principal value of largest size. A coupling is the size of eQVzz/h, for the isotope's tabulated quadrupole moment Q (Stone, IAEA, INDC(NDS)-0833, 2021, and for Bi arXiv:2503.19488). A site's number counts its element's sites in the structure's order. The gradients are calculated with harder PAW data than usual, which can change the gradients at elements other than Bi by about a tenth.", "Spin–orbit coupling is left out, which can move the gradients at and beside Tl and Bi. In our tests it moved some heavy elements' by next to nothing, and Bi's in Bi₂Se₃ by over half.", "The remaining notes are on the crystal's structure and ground state.", "The ground state's two gaps alone don't show whether spin–orbit coupling has inverted the bands.", "Without spin–orbit coupling, the gap in r²SCAN+rVV10 of a compound of Pb, Bi or Po can be far wider than the real one, as it is in PbTe and Bi₂Te₃.", "With spin–orbit coupling a gap in r²SCAN+rVV10 is usually too narrow, unless the bands are inverted, so it needn't be nearer the real one than the gap without."], "structure": {"cell": {"a": 7.432, "b": 4.839, "c": 10.586, "beta": 109.92}, "sites": [["Rb", "2e", 0.2158, 0.25, 0.428], ["Rb", "2e", 0.7266, 0.25, 0.9256], ["Tl", "2e", 0.6442, 0.25, 0.2837], ["Bi", "2e", 0.1494, 0.25, 0.7839]], "relaxed_in": "r²SCAN+rVV10", "starting_structure": "a guess, made by putting other elements into another crystal's structure, and relaxing or resizing it with learned potentials"}, "values": {"sites": {"Rb1": {"Vzz_1e21_V_per_m2": 1.45, "asymmetry": 0.6, "isotope": "87Rb", "quadrupole_coupling_size_MHz": 4.67, "highest_NQR_line_MHz": 2.47}, "Rb2": {"Vzz_1e21_V_per_m2": 1.87, "asymmetry": 0.61, "isotope": "87Rb", "quadrupole_coupling_size_MHz": 6.05, "highest_NQR_line_MHz": 3.2}, "Tl": {"Vzz_1e21_V_per_m2": 68.0, "asymmetry": 0.25}, "Bi": {"Vzz_1e21_V_per_m2": 19.8, "asymmetry": 0.48, "Vzz_axis": "along b", "isotope": "209Bi", "quadrupole_coupling_size_MHz": 202, "highest_NQR_line_MHz": 33.1}}}, "ground_state": {"method": "r²SCAN+rVV10", "program": "dft", "energy_above_hull_meV_per_atom": 0, "magnetic_order": "none"}, "notes_on_the_results": {"notes": ["By Löwdin's projections, Bi's p orbital along the axis of Vzz holds 1.17 electrons, and the two across it 1.42 each on average. These counts move charge from anions to cations, so they compare only between sites with like neighbours, and to about 0.03 electron. In our tests such counts followed large changes of a gradient, but not always those of about 10%."]}, "run_times": {"this_property": ["r²SCAN+rVV10 single point with electric field gradients (8 atoms, 120 k-points, 800 eV cutoff): 99 s on 4 vCPUs (Intel Xeon).", "r²SCAN+rVV10 single point (8 atoms, 120 k-points): 40 s on 4 vCPUs (Intel Xeon).", "Together these used 9.3 vCPU-minutes."]}}